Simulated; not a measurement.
{"reaction": "Ni(dmap)2 + H2 → NiH(dmap) + Hdmap", "what": "Exchange of dmap in bis(1-dimethylamino-2-propoxo)nickel with H2, in the gas", "ligands": {"dmap": "1-dimethylamino-2-propoxo"}, "about": "Each species is calculated as one uncharged molecule in vacuum, in its lowest form found, whatever its form in a real solid, liquid or vapour. Molecules are chosen to fill series, and some have never been made.", "series": ["Exchange of X in NiX2 with H2, in the gas", "Exchange of dmap in Ni(dmap)2 with a co-reactant, in the gas"], "method": {"program": "The DFT code, in Gaussian basis sets, with all electrons and scalar relativity (X2C).", "structures": "Shapes, conformers and spins were searched with the learned potential OrbMol-v2. The lowest few of each spin were then relaxed in PBE0-D3(BJ), which also gave the harmonic vibrations. That used x2c-TZVPPall on C and H, and the energies' basis on other atoms.", "energies": "Single points on those structures, each with a search for lower electronic states, in x2c-TZVPPall (quadruple zeta from K on) with added diffuse functions, and with no counterpoise correction. Open shells are unrestricted, and so is a singlet where that lowers it. Each species has the spin that is lowest in ωB97M-V, which is the main method. ωB97M(2) is a double hybrid. Its second-order term can fail badly for a partly filled d shell, above all in the first row.", "CCSD(T)": "On restricted Hartree–Fock orbitals, in x2c-TZVPPall, plus MP2's change on going to x2c-QZVPPall with added diffuse functions. Hf to Hg instead have cc-pwCVTZ-PP and cc-pwCVQZ-PP, with core potentials. The valence is correlated, with any shells just under it, and the rest is frozen. It isn't extrapolated to a complete basis.", "thermal_terms": "An ideal gas at 1 bar, of rigid rotors with PBE0-D3(BJ)'s unscaled harmonic vibrations. The entropy of modes under about 100 cm⁻¹ is damped by Grimme's formula. Only one conformer counts, so entropies and free energies of floppy molecules are rough. All the methods share these terms, and the spin–orbit shift.", "charges_and_bond_orders": "Intrinsic charges and spin populations come from the DFT code's own form of intrinsic atomic orbitals, and bond orders are Wiberg–Mayer indices in similar orbitals.", "spin_orbit_coupling": "Only degenerate radicals' first-order lowering is counted, from their PBE0 orbitals, or for a free atom from the DFT code's built-in PBE atom."}, "check_against_measurements": "This reaction counts as unchecked, as the check had too few cases like it. On 30 measured exchange enthalpies (nearly all the mean, per ligand, of replacing all of a centre's halides, methyls or hydrides with HF or water), ωB97M-V is off by a mean of 5 kJ/mol (11%), and passes the marks that were set beforehand.", "check_of_the_search": "Of 139 random reactions that were searched again, with 2.5 times the effort and other random starts, 0 of 263 species and 2 of 32 saddles came out over 4 kJ/mol lower. The largest fall in a barrier was 41 kJ/mol (13%). The reaction enthalpies moved by a mean of 0.1 kJ/mol (0.04%). That leaves out 1 whose repeat hadn't ended.", "doubts": ["Some of these results are doubtful; see the notes after them."], "products_less_reactants": {"enthalpy_at_298_K_kJ_per_mol": {"ωB97M-V": 154.6, "PBE0-D3(BJ)": 139.0, "r²SCAN-D4": 170.6, "ωB97M(2)": 215.9, "CCSD(T)": 197.6}, "agreement": "The 5 values agree on its sign. They span 77 kJ/mol, or 50% of ωB97M-V's.", "its_parts_kJ_per_mol": {"ωB97M-V electronic energy": 147.3, "spin–orbit shift": 0.0, "PBE0-D3(BJ) zero-point energy": 10.9, "heating to 298 K": -3.6}, "PBE0-D3(BJ)_entropy_at_298_K_J_per_mol_K": 123, "ωB97M-V_Gibbs_energy_at_1_bar_kJ_per_mol": {"298 K": 118, "500 K": 93, "700 K": 69}, "D3(BJ)_dispersion's_part_of_PBE0's_value_kJ_per_mol": 19.8}, "barrier": {"path": "One step, in the reactant's spin, in which one molecule of the co-reactant binds to the centre, and passes a hydrogen to the leaving ligand's donor atom. No other mechanism was searched, and one may be faster. Oxidative addition followed by reductive elimination, a common path on a centre with d electrons to spare, wasn't searched. No saddle in the product's spin was searched, nor the crossing to it, so the real rate may be higher or lower by powers of ten.", "search": "It's the lowest found in 24 tries with the learned potential OrbMol-v2, refined in PBE0-D3(BJ). It was followed downhill to both sides in PBE0-D3(BJ) too.", "check_against_measurements": "This kind of step is unchecked, as the check had no such case. A check on 9 measured activation energies (of β-hydride elimination from alkyls of B, Al and Ga, and of the decay of SiH4, Si2H6 and GeH4) missed its marks, as only 5 gave a saddle in PBE0. With ωB97M-V added for such saddles, 9 of the same cases give one, and ωB97M-V is off by a mean of 10 kJ/mol (6.3%), and most on Si2H6, whose saddle lies under its products. Its changes between like molecules are 83% off, and too few are clear for a verdict.", "notes": ["The saddle is a singlet, and leads to products of that spin or to their complex. Reaching the triplet product needs a change of spin, and a saddle in that spin may lie lower.", "In enthalpy the saddle lies below the separate products, so parting those takes more than this barrier."], "from_the_separate_reactants_to_the_saddle_without_tunnelling": {"enthalpy_at_298_K_kJ_per_mol": {"ωB97M-V": 127.8, "PBE0-D3(BJ)": 107.4, "r²SCAN-D4": 120.4, "ωB97M(2)": 161.9, "CCSD(T)": 165.3}, "agreement": "The 5 values agree on its sign. They span 58 kJ/mol, or 45% of ωB97M-V's.", "its_parts_kJ_per_mol": {"ωB97M-V electronic energy": 126.7, "spin–orbit shift": 0.0, "PBE0-D3(BJ) zero-point energy": 7.5, "heating to 298 K": -6.5}, "PBE0-D3(BJ)_entropy_at_298_K_J_per_mol_K": -110, "ωB97M-V_Gibbs_energy_at_1_bar_kJ_per_mol": {"298 K": 160, "500 K": 184, "700 K": 208}, "D3(BJ)_dispersion's_part_of_PBE0's_value_kJ_per_mol": -8.4}, "saddle_in_PBE0-D3(BJ)": {"imaginary_wavenumber_cm⁻¹": 1154, "breaking": [{"bond": "H–H", "length_Å": 1.013, "order": 0.51}, {"bond": "Ni–O", "length_Å": 2.156, "order": 0.2}], "forming": [{"bond": "O–H", "length_Å": 1.261, "order": 0.36}, {"bond": "Ni–H", "length_Å": 1.826, "order": 0.17}], "moving_hydrogen's_intrinsic_charge_e": 0.18, "centre's_intrinsic_charge_e": 1.07, "atoms_Å": "Ni 0.000 0.000 0.000; O -1.637 -0.623 -0.624; C -2.677 -0.554 0.286; C -3.581 -1.770 0.187; C -2.105 -0.429 1.694; N -0.973 0.509 1.683; C -0.193 0.413 2.913; C -1.417 1.892 1.498; H -3.305 0.337 0.089; H -3.991 -1.842 -0.821; H -3.006 -2.678 0.385; H -4.413 -1.717 0.895; H -2.857 -0.119 2.432; H -1.706 -1.402 1.995; H 0.168 -0.607 3.035; H 0.666 1.079 2.844; H -0.803 0.693 3.781; H -2.000 1.975 0.583; H -0.539 2.531 1.415; H -2.034 2.217 2.345; O 1.587 1.428 0.302; C 2.236 1.628 -0.919; C 3.670 2.082 -0.719; C 2.199 0.347 -1.749; N 0.838 -0.204 -1.827; C 0.864 -1.618 -2.198; C 0.024 0.537 -2.793; H 1.706 2.419 -1.473; H 4.237 1.316 -0.184; H 4.167 2.283 -1.671; H 3.687 2.993 -0.121; H 2.599 0.513 -2.758; H 2.825 -0.402 -1.257; H 1.303 -1.753 -3.194; H -0.156 -1.998 -2.189; H 1.453 -2.169 -1.465; H 0.009 1.594 -2.531; H -0.993 0.154 -2.754; H 0.436 0.428 -3.804; H 1.442 -0.741 0.840; H 1.690 0.226 0.670"}}, "rates": {"method": "Transition-state theory for this one path, with no tunnelling or recrossing, for a free precursor molecule in 100 Pa of the co-reactant. It's capped where the step or its reverse would outrun the collisions of hard spheres 5 Å across. Oxidative addition followed by reductive elimination, a common path on a centre with d electrons to spare, wasn't searched. No saddle in the product's spin was searched, nor the crossing to it, so the real rate may be higher or lower by powers of ten. It's the forward rate alone, in the high-pressure limit, so a small molecule at a reactor's pressure can be far slower, and a surface far faster. The rates aren't checked against measurements, and an error of 10 kJ/mol changes one 8-fold at 300 °C. The methods share their entropies, whose error can be tenfold too, and isn't in the spread.", "200 °C": {"log10_of_the_rate_per_s": {"ωB97M-V": -10.0, "PBE0-D3(BJ)": -7.7, "r²SCAN-D4": -9.1, "ωB97M(2)": -13.7, "CCSD(T)": -14.1}, "spread_across_methods_in_powers_of_ten": 6.4, "in_ωB97M-V": {"set_by": "the saddle", "ΔH_kJ_per_mol": 125, "log10_of_the_prefactor_of_exp(−ΔH/RT)_per_s": 3.9}}, "300 °C": {"log10_of_the_rate_per_s": {"ωB97M-V": -7.5, "PBE0-D3(BJ)": -5.6, "r²SCAN-D4": -6.8, "ωB97M(2)": -10.6, "CCSD(T)": -10.9}, "spread_across_methods_in_powers_of_ten": 5.3, "in_ωB97M-V": {"set_by": "the saddle", "ΔH_kJ_per_mol": 124, "log10_of_the_prefactor_of_exp(−ΔH/RT)_per_s": 3.9}}, "400 °C": {"log10_of_the_rate_per_s": {"ωB97M-V": -5.7, "PBE0-D3(BJ)": -4.2, "r²SCAN-D4": -5.2, "ωB97M(2)": -8.4, "CCSD(T)": -8.7}, "spread_across_methods_in_powers_of_ten": 4.5, "in_ωB97M-V": {"set_by": "the saddle", "ΔH_kJ_per_mol": 124, "log10_of_the_prefactor_of_exp(−ΔH/RT)_per_s": 3.9}}}, "species": [{"species": "Ni(dmap)2", "name": "bis(1-dimethylamino-2-propoxo)nickel", "formula": "C10H24N2NiO2", "spin": "singlet", "spins_tried": ["singlet", "triplet"], "electronic_energies_of_other_low_spins_over_this_one_kJ_per_mol": {"triplet": {"ωB97M-V": 16.0, "PBE0-D3(BJ)": 7.5, "r²SCAN-D4": 21.9, "ωB97M(2)": 67.8}}, "starts_relaxed": {"by the learned potential": 66, "by DFT, until clearly higher": 3}, "in_PBE0-D3(BJ)": {"bonds_to_the_centre": [{"ligand": "dmap", "count": 2, "binds": "by 2 of its 2 possible donor atoms", "distances_Å": {"Ni–O": 1.834, "Ni–N": 1.952}, "sum_of_those_bonds'_orders": 0.8, "ligand's_intrinsic_charge_e": -0.48}], "angles_degrees": {"N–Ni–N": [179], "N–Ni–O": [88, 92], "O–Ni–O": [178]}, "centre's_charge_e": {"intrinsic": 0.96, "Bader": 1.0}, "dipole_moment_D": 0.37, "highest_filled_level_eV": -5.26, "orbital_gap_eV": 5.01, "zero_point_energy_kJ_per_mol": 911.9, "entropy_at_298_K_J_per_mol_K": 546, "strongest_harmonic_infrared_bands_[cm⁻¹,km/mol]": [[678, 117], [973, 108], [1182, 196], [2882, 192], [3019, 271]], "atoms_Å": "Ni 0.000 0.000 0.000; O -1.445 -1.045 -0.430; C -2.505 -0.893 0.446; C -3.393 -2.123 0.451; C -1.933 -0.625 1.828; N -0.867 0.388 1.705; C 0.057 0.328 2.838; C -1.423 1.741 1.610; H -3.139 -0.031 0.159; H -3.774 -2.304 -0.555; H -2.815 -2.999 0.756; H -4.245 -2.008 1.127; H -2.683 -0.305 2.564; H -1.464 -1.544 2.185; H 0.470 -0.676 2.913; H 0.870 1.028 2.660; H -0.465 0.574 3.771; H -2.124 1.797 0.780; H -0.604 2.438 1.434; H -1.946 2.006 2.538; O 1.412 1.099 0.401; C 2.229 1.355 -0.687; C 3.633 1.724 -0.244; C 2.240 0.114 -1.564; N 0.851 -0.360 -1.719; C 0.811 -1.776 -2.085; C 0.129 0.417 -2.730; H 1.840 2.201 -1.287; H 4.070 0.904 0.331; H 4.282 1.946 -1.095; H 3.594 2.605 0.398; H 2.704 0.269 -2.546; H 2.790 -0.668 -1.037; H 1.278 -1.932 -3.065; H -0.227 -2.102 -2.101; H 1.347 -2.357 -1.336; H 0.163 1.476 -2.478; H -0.908 0.087 -2.743; H 0.581 0.271 -3.719"}}, {"species": "H2", "name": "hydrogen", "formula": "H2", "smiles": "[H][H]", "spin": "singlet"}, {"species": "NiH(dmap)", "name": "(1-dimethylamino-2-propoxo)hydridonickel", "formula": "C5H13NNiO", "spin": "triplet", "⟨S²⟩_in_ωB97M-V": 2.007, "spins_tried": ["singlet", "triplet"], "electronic_energies_of_other_low_spins_over_this_one_kJ_per_mol": {"broken-symmetry singlet (a mixture of spins, with ⟨S²⟩ = 0.63 in ωB97M-V)": {"ωB97M-V": 34.1, "PBE0-D3(BJ)": 35.5, "r²SCAN-D4": 35.4, "ωB97M(2)": 11.8}}, "starts_relaxed": {"by the learned potential": 50, "by DFT, until clearly higher": 2}, "in_PBE0-D3(BJ)": {"bonds_to_the_centre": [{"ligand": "H", "count": 1, "distances_Å": {"Ni–H": 1.55}, "bond_order": 0.67, "relaxed_force_constant_N_per_m": 184, "ligand's_intrinsic_charge_e": -0.48}, {"ligand": "dmap", "count": 1, "binds": "by 2 of its 2 possible donor atoms", "distances_Å": {"Ni–O": 1.804, "Ni–N": 2.076}, "sum_of_those_bonds'_orders": 0.78, "ligand's_intrinsic_charge_e": -0.53}], "angles_degrees": {"H–Ni–N": [107], "H–Ni–O": [155], "N–Ni–O": [87]}, "centre's_charge_e": {"intrinsic": 1.02, "Bader": 0.93}, "centre's_intrinsic_spin_population": 1.7, "dipole_moment_D": 4.45, "highest_filled_level_eV": -6.56, "orbital_gap_eV": 4.73, "zero_point_energy_kJ_per_mol": 469.6, "entropy_at_298_K_J_per_mol_K": 420, "strongest_harmonic_infrared_bands_[cm⁻¹,km/mol]": [[313, 92], [655, 79], [1171, 80], [1815, 268], [3015, 94]], "atoms_Å": "Ni 0.000 0.000 0.000; H 1.182 0.498 0.871; O -1.740 -0.159 -0.449; C -2.243 -1.455 -0.496; C -3.336 -1.576 -1.541; C -1.101 -2.422 -0.800; N 0.079 -2.074 0.007; C -0.077 -2.495 1.397; C 1.304 -2.634 -0.550; H -2.682 -1.720 0.480; H -2.943 -1.314 -2.526; H -4.147 -0.887 -1.305; H -3.743 -2.590 -1.581; H -0.822 -2.296 -1.850; H -1.383 -3.472 -0.643; H 0.777 -2.146 1.976; H -0.143 -3.589 1.467; H -0.981 -2.059 1.819; H 2.155 -2.297 0.040; H 1.277 -3.732 -0.545; H 1.432 -2.292 -1.577"}}, {"species": "Hdmap", "name": "1-dimethylamino-2-propanol", "formula": "C5H13NO", "smiles": "C[C@H](O)CN(C)C", "spin": "singlet"}], "notes_on_the_results": {"doubts": ["ωB97M-V's reaction energy is 43 kJ/mol below CCSD(T)'s 190 (both electronic), so the main value is unsure.", "The reaction energy by ωB97M(2) lies 45 kJ/mol outside the range of ωB97M-V, PBE0-D3(BJ) and r²SCAN-D4. Either side may be wrong, as where one determinant describes a species badly.", "ωB97M-V's barrier is 38 kJ/mol below CCSD(T)'s 164 (both electronic), so the main value is unsure.", "In ωB97M-V the triplet of Ni(dmap)2 is only 16 kJ/mol higher, which is too little to be sure of its spin.", "In ωB97M-V, the saddle is a mixture of spins (⟨S²⟩ is 0.78, against 0.00 for a pure singlet), and its energy isn't corrected for that."]}, "run_times": ["search over shapes, conformers and spins, with the learned potential OrbMol-v2, 4 runs (2 to 39 atoms): 10 to 450 s each on 4 vCPUs (AMD EPYC).", "PBE0-D3(BJ) relaxations and vibrations, in the DFT code (39 atoms): 2,002 s on 16 vCPUs (AMD EPYC).", "single points in four functionals, with PBE0's charges and bond orders, in the DFT code, 3 runs (39 to 41 atoms): 428 to 618 s each on 16 vCPUs (AMD EPYC).", "PBE0-D3(BJ) relaxations and vibrations, in the DFT code (2 atoms): 3 s on 4 vCPUs (AMD EPYC).", "single points in four functionals, with PBE0's charges and bond orders, in the DFT code (2 atoms): 10 s on 4 vCPUs (AMD EPYC).", "PBE0-D3(BJ) relaxations and vibrations, in the DFT code, 2 runs (20 to 21 atoms): 37 to 603 s each on 8 vCPUs (AMD EPYC).", "single points in four functionals, with PBE0's charges and bond orders, in the DFT code, 3 runs (20 to 21 atoms): 79 to 495 s each on 8 vCPUs (AMD EPYC).", "CCSD(T) in a triple-zeta basis, and MP2 in a quadruple-zeta one, in the DFT code, 3 runs (21 to 41 atoms): 113 to 344 s each on one H200.", "CCSD(T) in a triple-zeta basis, and MP2 in a quadruple-zeta one, in the DFT code (2 atoms): 3 s on 4 vCPUs (AMD EPYC).", "CCSD(T) in a triple-zeta basis, and MP2 in a quadruple-zeta one, in the DFT code (20 atoms): 149 s on 16 vCPUs (AMD EPYC).", "search for the saddle point, with the learned potential OrbMol-v2 (41 atoms): 1,283 s on 4 vCPUs (AMD EPYC).", "PBE0-D3(BJ) saddle search and vibrations, in the DFT code (41 atoms): 1,948 s on 16 vCPUs (AMD EPYC)."]}